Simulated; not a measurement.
{"compound": "Ga(py)Br3", "formula": "C5H5Br3GaN", "g_per_mol": 388.5, "ligands_with_charges_guessed_from_their_bond_lengths": {"py": "c1ccncc1, bound by 1 N", "Br": "[Br-], bound by 1 Br"}, "crystal": "The start is a measured structure (at 123 K, Alexey Y. Timoshkin et al., 2012, doi:10.1021/ic301507c; COD 4330862). As it's used here, it's in P2_1/c and is made of molecules, with 4 C5H5Br3GaN in a primitive cell.", "method": "Plane-wave PAW DFT in VASP 6.6.1, at 520 eV, without spin–orbit coupling. rev-vdW-DF2 relaxed the crystal, with its cell and in its starting symmetry unless a mode at Γ proved clearly unstable, and the free molecule. r²SCAN-D4, r²SCAN+rVV10 and, in all but the dearest crystals, PBE0-D4 are single points on those structures. The compound is taken to stay this crystal and to evaporate whole: melting, other crystal forms, the loss of a ligand and decomposition weren't calculated, so a value doesn't show that it can be sublimed. Each molecule is in a cube that keeps it over 9 Å from its images, with a dipole correction. The crystal's k-mesh is 3×2×1 for its energies, in a primitive cell of 6.7×9.3×16.2 Å. PBE0's exact exchange is cut off at 7 Å in both phases. No larger or smaller molecule was tried in the vapour. Its vibrations weren't calculated, so it has no vapour pressure, and the crystal's stability is untested.", "known_errors": ["In a check against measurements, rev-vdW-DF2 met our marks for enthalpies and temperatures, but missed our mark for changes between like compounds. They're mostly halides, carbonyls, cyclopentadienyls and β-diketonates, with no amide or alkoxide. Some vibrations, single points and gases' shapes were redone after its first scores.", "On 69 measured crystals the enthalpy's mean error was 13% in rev-vdW-DF2, 13% in r²SCAN-D4, 19% in r²SCAN+rVV10 and 11% in PBE0-D4, with biases of +8%, +3%, +17% and +3%. Part of that is the measurements', as two of one compound differ by 13% on average, in the 39 that have several. In rev-vdW-DF2 the change between 92 like pairs was off by 14 kJ/mol (81% of its mean size), with the right sign in 40 of the 53 changes of 10 kJ/mol or more.", "On 29, the kelvins at which a measured pressure is reached were off by 8%, 12%, 8% and 12%, in that order of methods, and the pressures by a mean 1.0, 1.6, 1.0 and 1.7 powers of ten. For the 16 metal-organics, hypothetical packings included, log10 of the calculated pressure over the measured one averaged +1.2, +1.9, +0.1 and +2.4, and 9 M(acac)3's entropies of sublimation were 12 to 20% too high, which r²SCAN+rVV10's high enthalpies offset.", "Hypothetical packings were off by 24% in 25 enthalpies and 15% in 6 temperatures, in rev-vdW-DF2. The worst temperature, ZrBr4's, was off by -44%.", "A second DFT program, our DFT code, repeated 44 early crystals' static energies on the same structures. It differed by a mean 1.5% in r²SCAN+rVV10, but was always lower in rev-vdW-DF2: by 4 to 7% for compounds with carbon, and by up to 18% for halides.", "In small crystals, 680 eV (six tested) or finer grids (five) moved the static energies by 0.6% at most. Another 3 Å on the least vacuum and the mesh's least repeat (eleven) moved them by up to 0.3%, or 2% in SbI3. A larger cell for the vibrations moved six crystals' entropies by up to 1.6%, and their lowest optical modes by up to 7%, but in 39 whose first cell had forces of over 0.04 eV/Å it moved the entropy by up to 6%, and in 17 of those a low mode by 10 to 58%. ", "For a random 30 early molecules of over 35 atoms, a longer search of the gas's shapes, from another seed, gained at most 0.6 kJ/mol (0.3% of the static energy). "], "spin": {"net_unpaired_electrons": "0", "about": "No other spin of the crystal's own molecule was calculated."}, "sublimation": [{"change": "Ga(py)Br3, crystal → Ga(py)Br3, gas", "static_energy_kJ_per_mol": {"rev-vdW-DF2": 114.5, "r²SCAN-D4": 109.8, "r²SCAN+rVV10": 116.7, "PBE0-D4": 123.4, "range": "13.6 kJ/mol, 12% of their mean size"}, "enthalpy_at_298_K_kJ_per_mol_guessed_as_2RT_less": {"rev-vdW-DF2": 109.6, "r²SCAN-D4": 104.8, "r²SCAN+rVV10": 111.8, "PBE0-D4": 118.4, "range": "13.6 kJ/mol, 12% of their mean size"}}], "parts_of_the_first_static_energy_kJ_per_mol": {"parting_the_rigid_molecules_in_rev-vdW-DF2": 121.7, "their_relaxing_in_the_gas_in_rev-vdW-DF2": -7.1, "the_D4_term_of_r²SCAN-D4": 50.1, "the_D4_term_of_PBE0-D4": 98.2}, "in_rev-vdW-DF2": {"mean_bonds_Å": {"measured": {"Ga–Br": 2.301, "Ga–N": 1.979}, "relaxed_crystal": {"Ga–Br": 2.335, "Ga–N": 2.004}, "gas": {"Ga–Br": 2.321, "Ga–N": 2.061}}, "crystal": {"density_g_per_cm3": 2.616, "short_contacts_between_molecules_Å": {"Br···H": 2.8, "Br···C": 3.61, "Br···N": 3.52, "Br···Ga": 4.31}, "space_group": "P2_1/c", "hall_symbol": "-P 2ybc", "cell_Å_and_degrees": [6.714, 16.16, 10.196, 90.0, 116.921, 90.0], "fractional_sites": "Br 0.3352 0.6883 0.7778; Br 0.9620 0.6238 0.9855; Br 0.6534 0.6234 0.5611; Ga 0.6828 0.6851 0.7764; N 0.7618 0.8045 0.7740; C 0.8560 0.9716 0.7809; C 0.6392 0.9426 0.6954; C 0.0244 0.9154 0.8622; C 0.5976 0.8584 0.6935; C 0.9718 0.8320 0.8571; H 0.8935 0.0375 0.7842; H 0.5022 0.9847 0.6306; H 0.1963 0.9354 0.9300; H 0.4308 0.8327 0.6292; H 0.0964 0.7857 0.9210"}, "gas": {"Ga(py)Br3": {"search": "The learned potential OrbMol-v2 relaxed 16 shaken starts, with any groups turned, and no other isomer tried. DFT relaxed the shape that it has in the crystal's start, and the potential's lowest. They ended within 0.3 kJ/mol.", "ligand_atoms_at_bonding_distance": "Ga has 3 Br and 1 N", "dipole_D": 8.81, "structure_Å": "Br 1.474 -1.309 -1.395; Br -1.245 1.534 -1.487; Br -1.611 -1.507 0.983; Ga -0.209 -0.159 -0.284; N 0.855 0.830 1.179; C 2.321 2.055 3.182; C 2.316 0.666 3.060; C 1.579 2.818 2.283; C 1.570 0.084 2.044; C 0.854 2.171 1.288; H 2.899 2.538 3.972; H 2.883 0.032 3.742; H 1.555 3.906 2.343; H 1.528 -0.997 1.899; H 0.252 2.708 0.552"}}}, "run_times": ["r²SCAN single point on a molecule, to choose its spin, in VASP (15 atoms): 61 s on 16 vCPUs (AMD EPYC).", "rev-vdW-DF2 relaxation of a crystal and its cell in VASP (60 atoms): 532 s on 16 vCPUs (AMD EPYC).", "single points on a crystal, up to r²SCAN+rVV10, in VASP (60 atoms): 438 s on 16 vCPUs (AMD EPYC).", "single points on a crystal, up to PBE0, in VASP (60 atoms): 3,170 s on 16 vCPUs (AMD EPYC).", "rev-vdW-DF2 single point on a molecule in its crystal's shape, in VASP (15 atoms): 90 s on 16 vCPUs (AMD EPYC).", "a search of a molecule's shapes, with the learned potential OrbMol-v2 (15 atoms): 24 s on 8 vCPUs (AMD EPYC).", "rev-vdW-DF2 relaxation of a molecule in VASP, 2 runs (15 atoms): 187 to 262 s each on 16 vCPUs (AMD EPYC).", "single points on a molecule, up to r²SCAN+rVV10, in VASP (15 atoms): 218 s on 16 vCPUs (AMD EPYC).", "single points on a molecule, up to PBE0, in VASP (15 atoms): 77 s on 16 vCPUs (AMD EPYC)."]}